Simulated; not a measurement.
{"formula": "CsAl(SeO4)2", "space_group": "C2/m", "property": "band gap", "method": {"name": "HSE06, without phonons or spin–orbit coupling, but for the values that name the coupling", "program": "dft", "known_error": "In our tests on crystals other than halides to which it gave 4 to 6 eV, HSE06 missed 14 measured band gaps by 0.4 eV on average, nearly always too narrow, and 28 edges of absorption by as much, either way."}, "notes": ["Coordinates of k are in the reciprocal axes of the conventional cell."], "structure": {"cell": {"a": 8.281, "b": 5.298, "c": 8.78, "beta": 96.19}, "sites": [["Cs", "2a", 0, 0, 0], ["Al", "2c", 0, 0, 0.5], ["Se", "4i", 0.3744, 0, 0.675], ["O", "4i", 0.2265, 0, 0.5348], ["O", "4i", 0.3201, 0, 0.8462], ["O", "8j", 0.0097, 0.2494, 0.3439]], "relaxed_in": "r²SCAN", "starting_structure": "a calculated one from the Open Quantum Materials Database"}, "values": {"band_gap_eV": 5.62, "gap_type": "indirect", "valence_top_at": "zone-boundary point k = (1, 0, 0)", "conduction_bottom_at": "Γ", "least_direct_gap_eV": 5.7, "least_direct_gap_at": "Γ", "band_gap_with_spin_orbit_eV": 5.62}, "ground_state": {"method": "r²SCAN", "program": "dft", "energy_above_hull_meV_per_atom": 0, "band_gap_eV": 4.31, "magnetic_order": "none"}, "notes_on_the_results": {"notes": ["Spin–orbit coupling doesn't change the gap in r²SCAN on this structure, and so is taken not to change HSE06's."]}, "run_times": {"this_property": ["HSE06 single point with band energies (12 atoms, 30 k-points, bands at 4 k-points): 16 s on 16 vCPUs (Intel Xeon).", "r²SCAN+SOC single point with band energies (12 atoms, 50 k-points, with a search for the band edges over many further k-points): 13 s on 16 vCPUs (Intel Xeon).", "Together these used 7.7 vCPU-minutes.", "Of these, the runs added for a study of the band edges with spin–orbit coupling (methods run: r²SCAN+SOC) used 3.5 vCPU-minutes.", "A calculation may also rest on runs that weren't added for it."]}}